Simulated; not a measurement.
{"formula": "Ag2CdGeO4", "space_group": "I-4", "property": "surface energy and work function", "of": {"face": "(1 1 0)", "termination": "half a plane of AgCd, with O at 0.68 Å and O at 2.02 Å beneath it as cut"}, "method": {"name": "r²SCAN on a slab", "program": "dft", "known_error": "In our r²SCAN tests, work functions were 0.2 eV too low on average and up to 0.7 (37 faces of 16 crystals), and five elements' mean surface energies within 21% of measurement; compounds' are untested."}, "notes": ["The surface stress is rough: in our test on one face of a metal, it went from 0.8 to 1.9 N/m with the mesh and the thickness.", "The cut leaves half of one plane on each side, and a face that ends in a whole plane can have very different values.", "The slab is bare and stoichiometric. A learned potential (PET-OMat) chose its cut and starting positions, from which r²SCAN relaxed it, with its middle held. A reconstruction may have been missed, and no other thickness was tried.", "The remaining notes are on the crystal's structure and ground state.", "r²SCAN puts Cu's and Ag's filled d levels too high, so such a compound's gap is typically 0.8 to 1.5 eV too narrow, and can close."], "caution": "Some of these results are doubtful; see the notes after them.", "structure": {"cell": {"a": 5.94, "c": 6.317}, "sites": [["Ag", "2a", 0, 0, 0], ["Ag", "2c", 0, 0.5, 0.25], ["Cd", "2b", 0, 0, 0.5], ["Ge", "2d", 0, 0.5, 0.75], ["O", "8g", 0.1602, 0.3208, 0.5863]], "relaxed_in": "r²SCAN", "starting_structure": "a calculated one from the Alexandria database", "slab": {"atoms": 48, "thickness_A": 12.6, "surface_cell": {"a": 6.32, "b": 8.4, "gamma": 90.0}}}, "values": {"surface_energy_J_per_m2": 0.81, "work_function_eV": null, "tensile_surface_stress_averaged_over_directions_N_per_m": 0.7, "outer_atoms_move_out_from_slab_middle_A": {"Ag": -0.5, "Cd": -0.96}}, "ground_state": {"method": "r²SCAN", "program": "dft", "energy_above_hull_meV_per_atom": 72, "magnetic_order": "none"}, "notes_on_the_results": {"notes": ["The crystal has next to no gap, but the slab has one of 0.21 eV, and its Fermi level is taken at the middle of that. So its levels are unreliable, and aren't given as values.", "Relaxing moves Cd atoms by up to 1.4 Å, so the values are of a face that has rearranged, and may no longer end as it was cut.", "Relaxed in a learned potential, the crystal itself gains a little by distorting, which may have lowered this surface energy by up to 0.04 J/m².", "The cut breaks 7.5 Ag–O (2.35 Å) and 7.5 Cd–O (2.20 Å) bonds per nm², besides 7.5 Ag–O (2.96 Å) contacts, for the two new faces together."]}, "run_times": {"this_property": ["The learned potential PET-OMat, first guess at the structure, which DFT may not use (8 atoms): 10 s on 4 vCPUs (Intel Xeon).", "The learned potential PET-OMat, screening and relaxations of candidate slabs, 4 runs (at most 112 atoms): from 2.0 min (1 face) to 11 min (12 faces) on 16 vCPUs (AMD EPYC), summing to 20 min.", "r²SCAN relaxation in a fixed cell (48 atoms, 28 k-points, cell with vacuum, 6 steps): 8 s on one H100 GPU.", "r²SCAN single point (48 atoms, 60 k-points, cell with vacuum): 2.1 min on 16 vCPUs (AMD EPYC).", "r²SCAN single point (8 atoms, 2,100 k-points): 2.3 min on 4 vCPUs (Intel Xeon 6975P-C).", "r²SCAN single point with band energies, 2 runs (48 atoms, cell with vacuum): 1.8 min (63 k-points, bands at 16 k-points) and 2.8 min (60 k-points, bands at 22 k-points) on 16 vCPUs (AMD EPYC).", "r²SCAN relaxation in a fixed cell, 3 runs (48 atoms, cell with vacuum): from 94 s (30 k-points, 6 steps) to 2.4 min (28 k-points, 6 steps) on 16 vCPUs (AMD EPYC), summing to 5.8 min.", "r²SCAN single point, 5 runs: from 49 s (8 atoms, 1,980 k-points) to 2.4 min (48 atoms, 60 k-points, cell with vacuum) on 16 vCPUs (AMD EPYC), summing to 8.0 min.", "Together these used 11 vCPU-hours and 8 s of an H100.", "These runs were for 4 cuts of its faces together."]}}